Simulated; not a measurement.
{"formula": "Sr3FeRhO6", "space_group": "R-3c", "property": "electronic permittivity and Born charges", "method": {"name": "HSE06 perturbation theory, with the ions held, on the structure from r²SCAN+U (U = 2.5 eV on Fe), in its magnetic order", "program": "dft", "known_error": "In our tests of HSE06 on 15 magnetic insulators, beside four in which it gave no value or didn't finish, the electronic permittivity was typically 6% from the measured one, and no crystal's mean error was much over 10%, except in two compounds of Eu, whose values were 20 and 51% too high."}, "notes": ["The indices and the reflectance, at normal incidence, hold well below the gap and above the vibrations, and the polarisability is by Clausius and Mossotti's relation. A single permittivity is a mean over directions, and the single index and the reflectance follow from the mean electronic permittivity. The principal indices are listed lowest first, and the birefringence is their spread.", "Tensors have x along a and y in the plane of a and b, and a Born tensor is that of the atom at its site's listed position, with a row for each direction of the field.", "The structure's stability wasn't tested in HSE06.", "The remaining notes are on the crystal's structure and ground state.", "In our tests on oxides, the gap in r²SCAN with a U missed measured ones by 0.5 eV on average, and was about as often too wide as too narrow.", "r²SCAN+U can choose the wrong magnetic order, or give one to a crystal that really has none."], "caution": "The crystal's structure or ground state is in some doubt; see the notes after the results.", "structure": {"cell": {"a": 9.599, "c": 10.982}, "sites": [["Sr", "18e", 0.3702, 0, 0.25], ["Fe", "6a", 0, 0, 0.25], ["Rh", "6b", 0, 0, 0], ["O", "36f", 0.0198, 0.1704, 0.3786]], "relaxed_in": "r²SCAN+U (U = 2.5 eV on Fe)", "starting_structure": "a guess, made by putting other elements into another crystal's structure, and relaxing or resizing it with learned potentials"}, "values": {"electronic_permittivity": 4.5, "refractive_index": 2.12, "principal_refractive_indices": [2.001, 2.001, 2.346], "birefringence": 0.345, "reflectance_below_the_gap": 0.129, "electronic_polarisability_Å3_per_formula_unit": 18.8, "electronic_permittivity_tensor": [[4.0, 0, 0], [0, 4.0, 0], [0, 0, 5.5]], "born_charges_e": [{"site": "Sr", "mean": 2.67, "tensor": [[2.75, 0, 0], [0, 2.96, 0.3], [0, 0.16, 2.29]]}, {"site": "Fe", "mean": 3.34, "tensor": [[1.98, 0, 0], [0, 1.98, 0], [0, 0, 6.06]]}, {"site": "Rh", "mean": 1.53, "tensor": [[1.2, 0.01, 0], [-0.01, 1.2, 0], [0, 0, 2.19]]}, {"site": "O", "mean": -2.15, "tensor": [[-1.64, 0.48, -0.1], [0.39, -2.28, 0.21], [-0.2, 0.34, -2.52]]}]}, "ground_state": {"method": "r²SCAN+U", "program": "dft", "energy_above_hull_meV_per_atom": 0, "magnetic_order": "ferromagnetic", "kind_of_order_is_decided_in_this_method": false}, "notes_on_the_results": {"notes": ["The remaining notes are on the crystal's structure and ground state.", "The magnetic order is undecided, since the lowest states are too close to rank with confidence.", "The gap depends on the order: in r²SCAN+U and on the same k-points, another state, with opposed spins and no net moment, has a gap that is 0.13 eV wider."]}, "run_times": {"this_property": ["HSE06 single point (22 atoms, 3×3×3 k-mesh, spin-polarised): 53 s on 16 vCPUs (Intel Xeon).", "HSE06 DFPT permittivity and Born charges with their ground state (22 atoms, 3×3×3 k-mesh, further k-points of its own for the field's response, spin-polarised): 9.0 min on 32 vCPUs (Intel Xeon).", "Together these used 5.0 vCPU-hours."]}}